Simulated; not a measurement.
{"formula": "Cs3Y2US6", "space_group": "C2/m", "property": "magnetic ground state among collinear orders", "method": {"name": "r²SCAN+rVV10", "program": "dft", "known_error": "On compounds of Ce, Yb and the actinides in our tests, it told rightly whether a magnet has a net moment or is an antiferromagnet in 29 of 41, and gave moments to 30 of 43 that have no magnetic order. Its competing phases and elements may have used any of our builds. Put on one zero, their energies agreed within 0.13 meV per atom in nine of ten, but about one magnetic run in fifty ended in another state."}, "notes": ["The moments are spins alone, and a site's is that within a sphere whose radius is about 0.4 of its atom's shortest bond.", "The values with spin–orbit coupling rest on a further run, with no atom moved and the spins started along c. All the others leave it out. A small change in an actinide's spin doesn't show that the coupling matters little.", "The polarisation is averaged over about 0.1 eV.", "A partly filled 5f shell has several states in r²SCAN, and a calculation can end in one that is up to 0.1 eV per atom above the lowest, with another gap and another ranking of the magnetic orders.", "The moments on uranium are the spins alone, without the orbital moment, which opposes the spin and is usually as large or larger. The real moments on uranium, and their order, may be quite different, or they may vanish.", "r²SCAN+rVV10 can give a metal moments that are too large, or that the real one lacks, and can choose the wrong order."], "caution": "Some of these results are doubtful; see the notes after them.", "values": {"magnetic_order": "ferromagnetic", "kind_of_order_is_decided_in_this_method": false, "net_moment_μB_per_formula_unit": 3.0, "magnetisation_T": 0.099, "site_moments_μB": {"U": 2.59}, "with_spin_orbit": {"sizes_of_spin_moments_μB": {"U": 2.43}, "net_spin_moment_μB_per_formula_unit": 2.86}, "without_it_on_the_same_k_points": {"sizes_of_spin_moments_μB": {"U": 2.58}, "net_spin_moment_μB_per_formula_unit": 3.0}, "list_of_orders": [{"order": "parallel spins", "energy_meV_per_magnetic_atom": 0}, {"order": "spins opposed in 2/3 of the U–U pairs at 7.11 Å and none at 8.37 Å", "energy_meV_per_magnetic_atom": 0.4}, {"order": "spins opposed in 2/3 of the U–U pairs at 7.11 Å and all at 8.37 Å", "energy_meV_per_magnetic_atom": 0.7}, {"order": "spins opposed in none of the U–U pairs at 7.11 Å and all at 8.37 Å", "energy_meV_per_magnetic_atom": 0.9}]}, "structure": {"cell": {"a": 7.11, "b": 12.316, "c": 8.373, "beta": 106.45}, "sites": [["Cs", "2a", 0, 0, 0], ["Cs", "4g", 0, 0.3337, 0], ["Y", "4h", 0, 0.1667, 0.5], ["U", "2d", 0, 0.5, 0.5], ["S", "4i", 0.2217, 0, 0.6841], ["S", "8j", 0.2314, 0.3302, 0.6845]], "relaxed_in": "r²SCAN+rVV10", "starting_structure": "a calculated one from the Alexandria database"}, "ground_state": {"method": "r²SCAN+rVV10", "program": "dft", "energy_above_hull_meV_per_atom": 6}, "notes_on_the_results": {"notes": ["By their coarse meshes of k-points, the list's energies can be several meV off.", "The magnetic order is undecided, since the lowest states are too close to rank with confidence. One of them has opposed spins and no net moment, and the values are for another. The spins lie 7.1 Å or more apart and hardly couple, so they would be paramagnetic at all but the lowest temperatures.", "This is the lowest state found from seven collinear starts. The list's distances and energies, per U, are from rougher runs with fewer k-points, on the structure relaxed from parallel spins. With the full k-points, and relaxed only where that promised a gain, the best other state lies 0.5 meV per U higher. The list leaves out the state without moments, which lies at +1753.", "The minority spin has a gap of 2.69 eV, with the Fermi level within 0.05 eV of its upper edge. r²SCAN puts the filled 5f levels of uranium too high and the empty ones too low, which can close a gap, and then makes its magnetic order and spin polarisation unreliable.", "The ground state's bands, in r²SCAN+rVV10, touch or overlap only slightly, and that functional can close a real gap."]}}